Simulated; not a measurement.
{"formula": "Ca6MoO8", "space_group": "I4/mmm", "property": "phonon spectrum", "method": {"name": "harmonic phonons by finite displacements in r²SCAN+U", "program": "The DFT code for the forces and phonopy 4.13 for the interpolation, with our own scripts for the force constants and sums", "known_error": "In our tests of r²SCAN on magnetic insulators, mostly with a U, the highest optical frequency at Γ, without any longitudinal shift, was typically 1% from the measured one and at worst 35% (17 crystals), and the entropy, which lacks the spins' part, up to 22% too low (4)."}, "notes": ["The force constants are from frozen waves at 4 distinct wavevectors, on a superlattice that is at least 13 Å across.", "The LO–TO splitting is from Born charges and ε∞ found by perturbation theory with PBEsol+U, on the crystal as relaxed in PBEsol+U, with a U of 4.38 eV on Mo, so the longitudinal modes and the highest frequency are less sure than the rest.", "The sums over the modes are given whether or not the crystal survives to each temperature, and leave out anharmonicity, thermal expansion and the spins' part.", "An instability between the calculated wavevectors could be missed, as could a weak one to a uniform strain.", "The Debye temperature is that of a Debye spectrum with the same mean frequency, and can lie far from the usual one, which rests on the sound waves.", "The dispersion's lines are in the reciprocal axes of the conventional cell, and run from Γ up to the wave that doubles the primitive cell. A point with * is interpolated, which is least sure for the lowest branches, and can make a real mode imaginary. At ζ = 0 the longitudinal modes have their shift for that direction.", "Wavevectors q are in the reciprocal axes of the conventional cell.", "The remaining notes are on the crystal's structure and ground state.", "The gap in r²SCAN+U may be too narrow, but a U on Mo or W can also open a gap in a crystal that is really a metal.", "r²SCAN+U can choose the wrong magnetic order, or give one to a crystal that really has none.", "With a U, an order of the d orbitals can distort a crystal far more than it really does."], "caution": "Some of these results are doubtful; see the notes after them.", "values": {"has_imaginary_modes": false, "highest_frequency_cm-1": 609, "optical_frequencies_at_gamma_cm-1": [128, 128, 136, 174, 174, 181, 196, 199, 201, 201, 209, 269, 269, 273, 299, 299, 307, 310, 318, 318, 319, 336, 336, 338, 338, 343, 344, 344, 349, 396, 399, 399, 401, 424, 432, 450, 458, 458, 481, 481, 499, 601], "frequencies_at_zone_boundary_cm-1": {"q = (1/2, 0, 1/2)": [103, 103, 131, 147, 150, 161, 164, 178, 199, 209, 224, 232, 234, 241, 251, 254, 262, 279, 287, 305, 312, 314, 319, 324, 334, 335, 340, 343, 344, 360, 361, 362, 375, 386, 420, 421, 431, 435, 447, 459, 462, 475, 521, 586, 605], "q = (0, 0, 1)": [116, 116, 131, 131, 143, 177, 177, 184, 202, 202, 206, 227, 230, 238, 269, 275, 275, 275, 275, 306, 306, 310, 320, 332, 334, 334, 334, 343, 343, 349, 349, 371, 371, 382, 385, 406, 423, 423, 446, 495, 508, 510, 510, 514, 605], "q = (1/2, 1/2, 0)": [118, 119, 133, 137, 140, 185, 187, 199, 199, 202, 218, 234, 237, 242, 256, 258, 269, 272, 277, 301, 304, 313, 317, 320, 322, 332, 351, 357, 359, 360, 361, 375, 377, 387, 406, 423, 426, 427, 437, 455, 494, 498, 527, 527, 605]}, "dispersion_cm-1": {"(ζ, 0, 0)": {"ζ = 0": [0, 0, 0, 128, 128, 136, 174, 174, 181, 196, 199, 201, 202, 209, 269, 273, 277, 299, 307, 310, 318, 318, 319, 320, 336, 338, 338, 340, 343, 344, 349, 396, 396, 399, 401, 424, 428, 432, 450, 458, 481, 481, 499, 597, 601], "ζ = 1/2*": [105, 114, 137, 140, 145, 171, 173, 174, 196, 199, 209, 213, 241, 244, 255, 257, 280, 284, 288, 306, 312, 313, 319, 333, 334, 334, 336, 338, 346, 355, 355, 359, 386, 397, 415, 416, 421, 438, 442, 442, 477, 501, 507, 579, 609], "ζ = 1": [116, 116, 131, 131, 143, 177, 177, 184, 202, 202, 206, 227, 230, 238, 269, 275, 275, 275, 275, 306, 306, 310, 320, 332, 334, 334, 334, 343, 343, 349, 349, 371, 371, 382, 385, 406, 423, 423, 446, 495, 508, 510, 510, 514, 605]}, "(ζ, ζ, 0)": {"ζ = 0": [0, 0, 0, 128, 128, 136, 174, 174, 181, 196, 199, 201, 202, 209, 269, 273, 277, 299, 307, 310, 318, 318, 319, 320, 336, 338, 338, 340, 343, 344, 349, 396, 396, 399, 401, 424, 428, 432, 450, 458, 481, 481, 499, 597, 601], "ζ = 1/4*": [78, 81, 128, 136, 139, 145, 174, 177, 198, 200, 208, 213, 219, 219, 256, 260, 287, 294, 295, 307, 310, 319, 323, 329, 329, 343, 345, 349, 352, 354, 356, 359, 395, 396, 400, 409, 417, 441, 443, 466, 476, 491, 504, 580, 606], "ζ = 1/2": [118, 119, 133, 137, 140, 185, 187, 199, 199, 202, 218, 234, 237, 242, 256, 258, 269, 272, 277, 301, 304, 313, 317, 320, 322, 332, 351, 357, 359, 360, 361, 375, 377, 387, 406, 423, 426, 427, 437, 455, 494, 498, 527, 527, 605]}, "(0, 0, ζ)": {"ζ = 0": [0, 0, 0, 128, 128, 136, 174, 174, 190, 196, 199, 201, 201, 209, 269, 269, 277, 299, 299, 309, 310, 318, 318, 336, 336, 338, 338, 343, 344, 344, 349, 388, 396, 399, 399, 401, 432, 450, 458, 458, 481, 481, 499, 568, 601], "ζ = 1/2*": [64, 64, 116, 141, 141, 141, 169, 169, 207, 208, 208, 211, 211, 214, 263, 263, 286, 293, 293, 310, 310, 310, 315, 338, 338, 338, 340, 340, 347, 347, 364, 366, 383, 383, 391, 393, 435, 435, 449, 461, 499, 502, 502, 553, 602], "ζ = 1": [116, 116, 131, 131, 143, 177, 177, 184, 202, 202, 206, 227, 230, 238, 269, 275, 275, 275, 275, 306, 306, 310, 320, 332, 334, 334, 334, 343, 343, 349, 349, 371, 371, 382, 385, 406, 423, 423, 446, 495, 508, 510, 510, 514, 605]}}, "density_of_states": {"bin_width_cm-1": 40, "percent_of_modes": [0, 1, 3, 8, 8, 10, 9, 13, 17, 8, 9, 6, 5, 1, 2, 2]}, "mean_frequency_cm-1": 315, "mean_frequency_by_element_cm-1": {"Ca": 236, "Mo": 236, "O": 383}, "debye_temperature_of_the_mean_frequency_K": 604, "widest_gap_cm-1": 0, "zero_point_energy_meV_per_atom": 58.5, "vibrational_free_energy_meV_per_atom": {"50 K": 58, "100 K": 57, "200 K": 50, "298 K": 34, "600 K": -53, "1000 K": -225}, "vibrational_entropy_J_per_K_mol_atoms": {"50 K": 0.6, "100 K": 3.5, "200 K": 11.8, "298 K": 19.2, "600 K": 34.8, "1000 K": 47.1}, "isochoric_heat_capacity_J_per_K_mol_atoms": {"50 K": 1.8, "100 K": 7.5, "200 K": 16.5, "298 K": 20.4, "600 K": 23.6, "1000 K": 24.5}, "isochoric_specific_heat_at_298_K_J_per_g_K": 0.657, "mean_on_site_force_constant_N_per_m": {"Ca": 149, "Mo": 411, "O": 148}, "rms_displacement_along_one_axis_at_298_K_Å": {"Ca": 0.074, "Mo": 0.057, "O": 0.075}, "rms_displacement_along_one_axis_at_0_K_Å": {"Ca": 0.045, "Mo": 0.031, "O": 0.055}, "rms_displacement_by_axis_at_298_K_Å": {"Ca": {"c": 0.075, "perpendicular to c": 0.074}, "Mo": {"c": 0.056, "perpendicular to c": 0.057}, "O": {"c": 0.076, "perpendicular to c": 0.074}}}, "structure": {"cell": {"a": 6.682, "c": 9.524}, "sites": [["Ca", "4c", 0, 0.5, 0], ["Ca", "8f", 0.25, 0.25, 0.25], ["Mo", "2a", 0, 0, 0], ["O", "4d", 0, 0.5, 0.25], ["O", "4e", 0, 0, 0.225], ["O", "8h", 0.2166, 0.2166, 0]], "relaxed_in": "r²SCAN+U (U = 2.7 eV on Mo)", "starting_structure": "a calculated one from the Alexandria database"}, "ground_state": {"method": "r²SCAN+U", "program": "dft", "energy_above_hull_meV_per_atom": 9, "magnetic_order": "antiferromagnetic"}, "notes_on_the_results": {"notes": ["The optical frequencies at Γ are without the shift of the longitudinal modes, which takes none above the highest.", "The zone's boundary is listed only where a wave doubles the cell. The softest mode there has 48% of its kinetic energy on Ca, 33% on Mo and 19% on O, and moves the atoms mostly perpendicular to c. Ca moves furthest.", "The spectrum has no gap wider than 6 cm⁻¹.", "The forces are those of its calculated antiferromagnetic order at 0 K.", "Its d or f orbitals are ordered, and how its modes split depends on which of their states the search found.", "The remaining notes are on the crystal's structure and ground state.", "The crystal's structure is within 0.1 Å of space group Fm-3m.", "The crystal's relaxation began in space group Fm-3m with 15 atoms in the primitive cell, and didn't keep that symmetry."]}, "run_times": {"this_property": ["r²SCAN+U single point, 42 runs (spin-polarised): from 24 s (30 atoms, 64 k-points) to 2.6 min (60 atoms, 32 k-points) on 16 vCPUs (AMD EPYC), summing to 53 min.", "PBEsol+U single point, 2 runs (30 atoms, 36 k-points, spin-polarised): 22 to 23 s each on 4 vCPUs (AMD EPYC).", "PBEsol+U single point (30 atoms, 96 k-points, spin-polarised): 16 s on 16 vCPUs (AMD EPYC).", "PBEsol+U search for the lowest filling of the orbitals (30 atoms, 8 k-points, spin-polarised, light settings): 74 s on 4 vCPUs (AMD EPYC).", "PBEsol+U relaxation (30 atoms, 36 k-points, spin-polarised, 7 steps): 17 s on 16 vCPUs (AMD EPYC).", "PBEsol+U single point with band energies, 3 runs (30 atoms, 96 k-points, spin-polarised): from 14 s (bands at 13 k-points) to 33 s (bands at 42 k-points) on 16 vCPUs (AMD EPYC), summing to 68 s.", "PBEsol+U DFPT permittivity and Born charges with their ground state (30 atoms, 36 k-points, 144-point k-mesh for the field's response in a reduced basis, spin-polarised): 4.4 min on 16 vCPUs (AMD EPYC).", "phonopy, phonon spectrum and thermal properties from given force constants (15 atoms): 6 s on 4 vCPUs (AMD EPYC).", "phonopy, phonon density of states from given force constants (15 atoms): 4 s on 4 vCPUs (AMD EPYC).", "phonopy, phonon dispersion from given force constants (15 atoms): 3 s on 4 vCPUs (AMD EPYC).", "Together these used 16 vCPU-hours."]}}